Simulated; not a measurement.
{"formula": "ZrIr", "space_group": "Pm-3m", "property": "the formation energy and the cohesive energy", "method": {"name": "the RPA on formation and cohesion, starting from the crystal as relaxed in r²SCAN", "program": "VASP 6.6.1", "as_run": ["VASP calculated the energy by the RPA, with exact exchange, on r²SCAN's orbitals, for the structure that r²SCAN relaxed, and moved no atom."], "by_quantity": ["formation energy: RPA; from hcp Zr", "cohesive energy: RPA"], "in_general": "Exact exchange plus correlation in the random-phase approximation (RPA), on r²SCAN's orbitals, for the relaxed crystal, its elements and most free atoms, without vibrations. It takes metals and magnets. In our tests it missed 41 measured formation enthalpies by 0.05 eV per atom on average, and r²SCAN by 0.07. Twelve light insulators' cohesive energies were 0.1 to 0.4 eV per atom below the measurements in Goldzak et al. (2022). VASP gives the exchange and correlation energies. In a second check, our DFT code repeats them for the crystal and most elements, but no free atom. Our own scripts combine and extrapolate runs with several cutoffs, k-meshes, boxes and frozen cores.", "caveats": ["The error is judged from the changes with the k-mesh and from tests against a second program. The cohesive energy's error also has an allowance for the free atoms, which is largest, and partly a guess, for an open d shell. Both errors leave out the RPA's own error.", "The RPA's orbitals, r²SCAN's and not PBEsol's, were chosen here partly because they matched measured energies and volumes slightly better, in tests that may have included this crystal."]}, "notes": ["VASP calculated the energy by the RPA, with exact exchange, on r²SCAN's orbitals, for the structure that r²SCAN relaxed, and moved no atom.", "The error is judged from the changes with the k-mesh and from tests against a second program. The cohesive energy's error also has an allowance for the free atoms, which is largest, and partly a guess, for an open d shell. Both errors leave out the RPA's own error. Between two forms of one formula the elements cancel, which usually leaves an error of 0.01 to 0.025 eV per atom. The calculations went as far as 216 k-points for ZrIr."], "values": {"formation_energy_by_the_RPA_in_eV_per_atom": "-0.82 (from hcp Zr)", "cohesive_energy_by_the_RPA_in_eV_per_atom": 7.42}, "structure": {"cell": {"a": 3.293}, "sites": [["Zr", "1a", 0, 0, 0], ["Ir", "1b", 0.5, 0.5, 0.5]], "relaxed_in": "r²SCAN", "starting_structure": "a calculated one from the Materials Project"}, "notes_on_the_results": {"notes": ["Formation energy by the RPA: −0.82 ± 0.03 eV per atom, from hcp Zr (space group P6_3/mmc) and fcc Ir (space group Fm-3m), whose energies were found beforehand. Solid Zr and Ir are as r²SCAN+rVV10 relaxed them.", "r²SCAN itself gives a formation energy of −0.843 eV per atom, from ω-Zr (space group P6/mmm, lower in r²SCAN than its usual form). From the RPA's forms of the elements it would give about −0.85.", "Cohesive energy by the RPA: 7.42 ± 0.19 eV per atom, from free atoms, without zero-point motion. For comparison, it gives 5.9 ± 0.3 for hcp Zr and 7.2 ± 0.3 for fcc Ir, in eV per atom.", "r²SCAN itself gives a cohesive energy of 7.25 eV per atom. All of these leave out spin–orbit coupling, which lowers a free atom of Ir, whose shell is open. That alone would make a measured cohesive energy lower, by up to about 0.42 eV per atom."], "on_the_method": {"uncertainty_of_the_calculation": {"formation energy": "0.03 eV per atom", "cohesive energy": "0.19 eV per atom"}}}, "run_times": {"this_calculation": ["Choice of k-meshes: 1 s on 4 vCPUs (AMD EPYC).", "VASP, r²SCAN ground state (2 atoms, 18×18×18 k-mesh): 56 s on 16 vCPUs (Intel Xeon).", "VASP, RPA@r²SCAN total energy with its ground state (2 atoms, 4×4×4 k-mesh, 460 eV cutoff, all bands, 307 eV response cutoff): 5.8 min on 16 vCPUs (Intel Xeon).", "VASP, RPA@r²SCAN total energy at reduced cutoffs with its ground state, 3 runs (2 atoms, 380 eV cutoff, bands to 204 eV, 139 eV response cutoff): from 54 s (4×4×4 k-mesh) to 4.4 min (6×6×6 k-mesh) on 16 vCPUs (AMD EPYC), summing to 7.1 min.", "Together these used 3.7 vCPU-hours."]}}